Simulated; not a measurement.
{"formula": "KNa2BO3", "space_group": "Pmmn", "property": "point defect", "of": {"defect": "N on O's site", "site": ["O", "4f", 0.5371, 0.25, 0.6648]}, "method": {"name": "DD-RSH-CAM supercell at one k-point, with the atoms held where r²SCAN left them after a search in PBEsol, and corrected for its size", "program": "VASP 6.6.1, with our DFT code for the band gap and the permittivities, and pydefect 0.10.1 for the correction", "known_error": "Four deep acceptors' levels were 0.4 to 1.2 eV deeper than measured."}, "notes": ["Only the nearest neighbours are listed, so longer bonds may be left out.", "The remaining notes are on the crystal's structure and ground state.", "The gap in r²SCAN is typically 20 to 30% too narrow, by our tests."], "caution": "Some of these results are doubtful; see the notes after them.", "values": {"host_band_gap_eV": 7.57, "stable_charges": [1, 0, -1], "transition_levels": [{"charges": "+1/0", "above_valence_band_eV": 0.85, "below_conduction_band_eV": 6.73}, {"charges": "0/-1", "above_valence_band_eV": 5.48, "below_conduction_band_eV": 2.09}]}, "structure": {"origin_choice": 2, "cell": {"a": 5.581, "b": 5.983, "c": 5.55}, "sites": [["K", "2a", 0.25, 0.25, 0.0779], ["Na", "4e", 0.25, 0.5208, 0.6255], ["B", "2b", 0.25, 0.75, 0.2041], ["O", "2b", 0.25, 0.75, 0.9558], ["O", "4f", 0.5371, 0.25, 0.6648]], "relaxed_in": "r²SCAN", "starting_structure": "a measured one from the Crystallography Open Database"}, "ground_state": {"method": "r²SCAN", "program": "our DFT code", "energy_above_hull_meV_per_atom": 0, "magnetic_order": "none"}, "notes_on_the_results": {"notes": ["Charges from +1 to −1 were calculated, in a supercell of 56 atoms whose images lie 9.9 Å apart. There, at one mean-value k-point, away from Γ, VASP relaxed ten defect structures with PBEsol, and then, with r²SCAN, the best at each charge that the defect held. A relaxation stops, often at its first step in the second functional, once it is predicted to gain under 4 meV more in the first or 8 meV in the second, and that gain is counted. One that runs out of steps may have up to 50 meV left. The size correction (after Kumagai and Oba) uses a static permittivity of 6.1 to 6.6 by axis. Of two sites it is on the one that is lowest at a charge of −1, by 0.06 eV in PBEsol. Its other charges were started only there, and on another site its levels may differ.", "VASP then ran DD-RSH-CAM on three of the defect's structures and on the perfect cell, with the atoms held. Those are the states that were stable in r²SCAN or might become so, and the hybrid hasn't tested any other charge. The valence-band top is the perfect cell's highest level, moved by r²SCAN's step from its k-point to the true top, and the gap of 7.6 eV is DD-RSH-CAM's by our DFT code. DD-RSH-CAM's share of exact exchange falls from 100% at short range to 42% at long range, which is the inverse of the crystal's electronic permittivity, and is half way between at 0.4 Å.", "As the Fermi level rises through the gap, the defect's charge goes from +1 to 0, then −1. (+1/0) lies 0.85 eV above the valence-band top and 6.73 eV below the conduction-band bottom. (0/−1) lies 5.48 eV above the valence-band top and 2.09 eV below the conduction-band bottom.", "Counting from the valence-band top, the study from r²SCAN's energies, in HSE06's gap of 4.7 eV, has (+1/0) at 0.02 eV; (0/−1) at 3.16 eV. That puts (+1/0) 4.66 eV and (0/−1) 1.52 eV below HSE06's conduction-band bottom.", "At a charge of −1, it has 1 B at 1.41 Å, where O had 1 B at 1.39 Å. At a charge of 0, with one unpaired electron and 79% of the atoms' spin on one N, it has 1 B at 1.44 Å, where O had 1 B at 1.39 Å. At a charge of +1, it has 1 B at 1.41 Å, where O had 1 B at 1.39 Å.", "At a charge of +1, DD-RSH-CAM leaves a force of 3.0 eV/Å, net of any in the perfect cell, on an atom, so that state might gain up to some tenths of an eV by relaxing.", "In the study in r²SCAN, the last hole at a charge of +1 is bound hardly more deeply, if at all, than one that traps itself in the perfect crystal, which gains 0.76 eV with its self-interaction avoided. So it may belong or pass to the host, and that charge may not be stable. In our tests on nine oxides of Zn, Cd or main-group metals, DD-RSH-CAM's gap was always wider than the measured one, by 0.7 eV on average. So this gap may be too wide, and levels may lie nearer one edge or both than is given."]}, "run_times": {"this_property": ["Our DFT code, r²SCAN DFPT permittivity and Born charges with their ground state (14 atoms, 54 k-points, further k-points of its own for the field's response): 12 s on 16 vCPUs (AMD EPYC).", "Our DFT code, RPA@r²SCAN dielectric matrix at one q-point with its ground state (14 atoms, 2 k-points, 773 empty bands, 150 eV screening cutoff): 10 s on 16 vCPUs (AMD EPYC).", "Our DFT code, DD-RSH-CAM single point (14 atoms, 36 k-points): 26 s on 16 vCPUs (AMD EPYC).", "Our DFT code, r²SCAN single point (14 atoms, 54 k-points): 7 s on 4 vCPUs (AMD EPYC).", "Our DFT code, HSE06 single point (14 atoms, 36 k-points): 19 s on 16 vCPUs (AMD EPYC).", "Our DFT code, r²SCAN single point with band energies (14 atoms, 108 k-points, bands at 4 k-points): 9 s on 4 vCPUs (AMD EPYC).", "Our DFT code, r²SCAN DFPT Γ-point phonons, permittivity and Born charges with their ground state (14 atoms, 54 k-points, further k-points of its own for the field's response): 24 s on 16 vCPUs (AMD EPYC).", "pydefect, finite-size charge corrections, 11 runs: 2 s each on 4 vCPUs (AMD EPYC), summing to 22 s.", "Its runs, timed or not, include those on the perfect crystal, and the semilocal search for the defect's structures."]}}